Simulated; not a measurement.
{"formula": "CuAuTe2", "space_group": "I-42d", "property": "band gap", "method": {"name": "HSE06, without phonons or spin–orbit coupling", "program": "dft", "known_error": "In our tests HSE06 closed several narrow gaps, of up to 0.3 eV, and an optical one of 0.75 eV. A zero can also be false where the real crystal has a lower symmetry."}, "notes": ["The calculation keeps the crystal's symmetry, so it could miss a gap that needs orbitals or charges to order, or atoms to pair."], "structure": {"cell": {"a": 6.066, "c": 11.616}, "sites": [["Cu", "4a", 0, 0, 0], ["Au", "4b", 0, 0, 0.5], ["Te", "8d", 0.226, 0.25, 0.125]], "relaxed_in": "r²SCAN+rVV10", "starting_structure": "a calculated one from the Alexandria database"}, "values": {"band_gap_eV": 0.0, "band_gap_with_spin_orbit_eV": null}, "ground_state": {"method": "r²SCAN+rVV10", "program": "dft", "energy_above_hull_meV_per_atom": 96, "band_gap_eV": 0.0, "band_gap_with_spin_orbit_eV": 0.0, "magnetic_order": "none"}, "notes_on_the_results": {"notes": ["HSE06 with spin–orbit coupling wasn't run, since so plain a metal would have no gap with it either."]}, "run_times": {"this_property": ["HSE06 single point with band energies (8 atoms, 75 k-points, bands at 9 k-points): 27 s on 16 vCPUs (AMD EPYC).", "HSE06 single point (8 atoms, 75 k-points): 35 s on 16 vCPUs (Intel Xeon).", "Together these used 17 vCPU-minutes."]}}